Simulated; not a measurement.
{"formula": "BaSn2Te3", "space_group": "P-3m1", "property": "spin–orbit splittings at the band edges", "method": {"name": "r²SCAN with spin–orbit coupling", "program": "dft", "known_error": "In our tests on 11 semiconductors with no atom heavier than tellurium, r²SCAN's split-off energies were typically 5% under the measured ones (in Carrier and Wei, arXiv:cond-mat/0403409), while its gaps are usually too narrow, and its spin splittings have had only one test against measurement (Sakano et al., arXiv:1205.3005)."}, "notes": ["The bands, and so the gap, were made self-consistent with spin–orbit coupling, with no atom moved.", "The crystal has an inversion, which with time reversal keeps every level twofold, so no band's spins are split.", "The remaining notes are on the crystal's structure and ground state.", "Without spin–orbit coupling, a narrow gap in r²SCAN+rVV10 of a compound of Sb, Te, Hg or Tl can be too wide as well as too narrow.", "With spin–orbit coupling a gap in r²SCAN+rVV10 is usually too narrow, so it needn't be nearer the real one than the gap without."], "structure": {"cell": {"a": 4.63, "c": 11.501}, "sites": [["Ba", "1a", 0, 0, 0], ["Sn", "2d", "1/3", "2/3", 0.3456], ["Te", "1b", 0, 0, 0.5], ["Te", "2d", "1/3", "2/3", 0.8107]], "relaxed_in": "r²SCAN+rVV10", "starting_structure": "a calculated one from the Open Quantum Materials Database"}, "values": {"r²SCAN_gap_without_the_coupling_eV": 0.94, "r²SCAN_gap_with_the_coupling_eV": 0.75, "valence_top_at": "Γ", "conduction_bottom_at": "Γ", "valence_spin_splitting_meV": 0, "valence_spin_splitting_coefficient_α_eV_Å": 0, "conduction_spin_splitting_meV": 0, "conduction_spin_splitting_coefficient_α_eV_Å": 0}, "ground_state": {"method": "r²SCAN+rVV10", "program": "dft", "energy_above_hull_meV_per_atom": 62, "magnetic_order": "none"}, "notes_on_the_results": {"notes": ["Without the coupling, the conduction edge at Γ has three levels within 302 meV. With it, the second pair of levels there lies 405 meV higher than the first, and the third 591 meV higher. The closest fit to one threefold level has a split-off energy of 421 meV. That doesn't count as a value, since levels so far apart may be unrelated, and fit by chance.", "Without the coupling, the valence edge isn't a threefold level that lies clear of the other bands, so it gets no split-off energy."]}, "run_times": {"this_property": ["r²SCAN single point, 2 runs (6 atoms): 7 s (50 k-points) and 8 s (243 k-points) on 4 vCPUs (AMD EPYC).", "r²SCAN single point with band energies, 2 runs (6 atoms, 144 k-points): 7 s (bands at 3 k-points) and 14 s (bands at 69 k-points) on 4 vCPUs (AMD EPYC).", "r²SCAN+SOC single point with band energies (6 atoms, 72 k-points, with a search for the band edges over many further k-points): 10 s on 16 vCPUs (AMD EPYC).", "Together these used 5.1 vCPU-minutes."]}}